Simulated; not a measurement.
{"formula": "Ti2Cr4Al3C3", "space_group": "C2/c", "property": "magnetic moments under pressure", "method": {"name": "r²SCAN, from cells of slightly less and more volume with the shape and atoms relaxed, at 0 K", "program": "dft", "known_error": "In our tests of r²SCAN on three strongly magnetic metals, the net moment's fall with pressure was within 12% of the measured one in two of them, but three times too small in YFe₂, and in 29 crystals whose d ln m/d ln V was 1 or more, another meta-GGA found no magnetic order in half, and typically differed by a factor of two in the rest."}, "notes": ["r²SCAN can give V, Cr or Mn moments that are too large, or that the real metal lacks, and may then make it far too soft. In one test, on ten metals in which a third or more of the atoms were of those elements and had at least 1 μB, three bulk moduli were 24 to 43% below the measured ones, and the rest within 18%.", "The remaining notes are on the crystal's structure and ground state.", "r²SCAN puts the magnetic metals Cr, Fe and Co too low in energy beside many of their compounds, so one that has been made can seem unstable, most of all where that element is among its competing phases.", "r²SCAN can give a metal moments that are too large, or that the real one lacks, and can choose the wrong order."], "values": {"log_moment_slope_with_log_volume": 2.48, "hydrostatic_bulk_modulus_GPa": 156}, "structure": {"cell": {"a": 8.795, "b": 5.08, "c": 13.211, "beta": 102.93}, "sites": [["Ti", "8f", 0.05, 0.0823, 0.9037], ["Cr", "8f", 0.1098, 0.414, 0.08], ["Cr", "8f", 0.2245, 0.4173, 0.42], ["Al", "4e", 0, 0.523, 0.25], ["Al", "8f", 0.1967, 0.1126, 0.2502], ["C", "4c", 0.25, 0.25, 0], ["C", "8f", 0.0843, 0.2526, 0.5]], "relaxed_in": "r²SCAN", "starting_structure": "a calculated one from the Open Quantum Materials Database"}, "ground_state": {"method": "r²SCAN", "program": "dft", "energy_above_hull_meV_per_atom": 68, "magnetic_order": "antiferromagnetic"}, "notes_on_the_results": {"notes": ["With 2% less and more volume (steps of 0.02 in ln V), and the shape and atoms relaxed, in the same magnetic order, the pressure changes by +3.28 and −2.97 GPa, which is a bulk modulus of 156 GPa. Each 1% of volume changes a by 0.32%, b by 0.31% and c by 0.37%, and the angles too.", "The integral of the spin density's size, which is 0.61 μB per atom, changes by −4.89% when squeezed and by +5.01% when stretched, so d ln m/d ln V is 2.48."]}, "run_times": {"this_property": ["r²SCAN relaxation in a fixed cell, 7 runs (24 atoms, 300 k-points, spin-polarised): from 2.4 min (2 steps) to 5.9 min (4 steps) on 16 vCPUs (Intel Xeon), summing to 31 min."]}}